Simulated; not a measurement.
{"formula": "CoMnPa2O8", "space_group": "I-4", "property": "band gap", "method": {"name": "HSE06, without phonons or spin–orbit coupling, but for the values that name the coupling", "program": "dft", "known_error": "In our tests on 44 magnetic insulators of 3d metals, HSE06 missed the measured gap, mostly an edge of absorption, by 0.7 eV on average, and was usually too wide."}, "notes": ["The least direct gap is taken within one spin.", "That is with the moments along c, and is only an estimate, since a magnet's band edges may be other states in the two methods.", "Coordinates of k are in the reciprocal axes of the conventional cell.", "The remaining notes are on the crystal's structure and ground state.", "Few compounds of Pa have been made, so a missing competing phase is likelier than usual.", "r²SCAN+U can choose the wrong magnetic order, or give one to a crystal that really has none."], "structure": {"cell": {"a": 5.179, "c": 10.896}, "sites": [["Co", "2a", 0, 0, 0], ["Mn", "2c", 0, 0.5, 0.25], ["Pa", "2b", 0, 0, 0.5], ["Pa", "2d", 0, 0.5, 0.75], ["O", "8g", 0.1737, 0.2193, 0.3257], ["O", "8g", 0.1762, 0.7273, 0.9226]], "relaxed_in": "r²SCAN+U (U = 2.3 eV on Co and 1.7 eV on Mn)", "starting_structure": "a calculated one from the Alexandria database"}, "values": {"band_gap_eV": 2.25, "gap_type": "indirect", "valence_top_at": "zone-boundary point k = (0.5, 0.5, 0.5)", "conduction_bottom_at": "Γ", "least_direct_gap_eV": 2.45, "least_direct_gap_at": "zone-boundary point k = (0.5, 0.5, 0.5)", "band_gap_with_spin_orbit_eV": 2.1, "sizes_of_the_largest_moments_within_atomic_spheres_μB": {"Mn": 3.25, "Co": 2.99, "O": 0.14}}, "ground_state": {"method": "r²SCAN+U", "program": "dft", "energy_above_hull_meV_per_atom": 113, "band_gap_eV": 0.89, "band_gap_with_spin_orbit_eV": 0.75, "magnetic_order": "ferrimagnetic"}, "notes_on_the_results": {"notes": ["Both edges belong to the spin of the negative moments.", "The gap with spin–orbit coupling is HSE06's, less the 0.15 eV that the coupling takes from the gap in r²SCAN+U on this structure."]}, "run_times": {"this_property": ["HSE06 single point with band energies (12 atoms, 4×4×4 k-mesh, bands at 4 k-points, spin-polarised): 89 s on 16 vCPUs (AMD EPYC)."]}}